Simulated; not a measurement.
{"material": "amorphous Al₆₁Ba₃₉ oxynitride with 17% N", "family": "amorphous high-κ oxides", "design": {"base": "Al", "second": "Ba", "second_percent": 39, "third": null, "third_percent": 0, "fourth": null, "fourth_percent": 0, "nitrogen": 17}, "nominal_atomic_percent": {"Al": 27.69, "Ba": 17.71, "N": 9.28, "O": 45.32}, "method": "One cell of this glass, which learned potentials quenched from the melt and DFT then relaxed. One cell's values scatter about the glass's. Springs kept the hot anions from pairing. So fast a quench leaves more disorder than a real glass has, and the composition may really crystallise or unmix. VASP then calculated the cells in r²SCAN+rVV10 at one k-point, without spin. A cell counts as relaxed if no force is over 0.15 eV/Å. A learned potential proposes how the ions follow a strain or a field, and directions in which it slides are pinned. That can leave one cell's modulus a fifth too high. The moduli are Voigt's averages, an upper bound. Neighbours are counted within 1.32 times the cation's usual distance to its three nearest anions, and their means are over the cations. The mean bond length averages each kind of bond's median. The formation energy is from the elements' crystals and molecules, whose runs had their own cutoff and k-meshes, with no correction. The electrons' responses are plain r²SCAN's. The spectrum is of independent electrons on a finer mesh, with the empty bands raised by HSE06's shift. Tauc's line is fitted where α is 30,000 to 200,000 per cm, and no gap is given where it ends well below the cells' lowest transitions. The index is at 633 nm, from ε∞ in a finite field, with that spectrum's dispersion.", "check_against_measurements": {"summary": "Against measurements on dense films and bulk glasses of oxides and oxynitrides, this method's mean error, and its root-mean-square error in a change, were: density 1% low and 5% (45 cases); Young's modulus 18% low and 21% (29 cases); index 1% high and 3% (34 cases); dielectric constant κ 3% low and 37% (76 cases); Tauc gap 13% low and 23% (31 cases, and 1 with no value). Over amorphous materials of all sorts, they were 1% high and 2% for 50 bond lengths, and 1% high and 13% for 53 coordination numbers. No formation energy or thermal conductivity was compared.", "properties": {"density": {"bar": "met", "least_change_taken_as_resolved": "12%"}, "Young's modulus": {"bar": "missed, with an error in a change of 21% (23% among films), against a bar of 11% and 64% for predicting no change", "least_change_taken_as_resolved": "26%"}, "refractive index": {"bar": "missed, with an error in a change of 4.1% among films, against a bar of 3.5% and 19% for predicting no change", "least_change_taken_as_resolved": "7%"}, "dielectric constant κ": {"bar": "missed, with an error in a change of 37% (45% among films), against a bar of 15% and 90% for predicting no change", "least_change_taken_as_resolved": "57%"}, "Tauc gap": {"bar": "missed, with an error in a change of 23%, against a bar of 9% and 39% for predicting no change", "least_change_taken_as_resolved": "26%"}, "mean bond length": {"bar": "missed, with an error in a change of 2.7% among films, against a bar of 2% and 22% for predicting no change", "least_change_taken_as_resolved": "4%"}, "mean coordination number": {"bar": "missed, with an error in a change of 13% (15% among films), against a bar of 10% and 69% for predicting no change", "least_change_taken_as_resolved": "17%"}}}, "atoms_in_the_cell": {"Al": 27, "Ba": 17, "N": 9, "O": 44}, "density_g_per_cm3": 4.261, "youngs_modulus_gpa": 87.827, "mean_coordination": 5.136, "mean_bond_length_angstrom": 2.309, "formation_energy_ev_per_atom": -2.852, "bulk_modulus_gpa": 75.073, "shear_modulus_gpa": 33.65, "failures": [], "structure_from_the_learned_potential": {"cubic_cell_side_angstrom": 11.51, "positions_angstrom": {"Al": [[11.507, 3.778, 3.331], [0.124, 6.879, 4.109], [5.06, 10.446, 0.047], [6.572, 3.897, 10.109], [0.782, 1.621, 8.924], [10.022, 5.81, 5.825], [2.028, 10.888, 9.451], [8.675, 0.738, 7.045], [2.932, 10.611, 6.397], [1.463, 6.362, 2.144], [9.901, 8.549, 2.263], [10.218, 10.897, 8.481], [9.284, 2.321, 8.867], [3.599, 3.033, 10.088], [2.675, 9.043, 0.939], [4.752, 2.676, 4.392], [10.41, 5.798, 8.504], [1.833, 2.061, 5.779], [5.613, 8.676, 5.583], [4.426, 8.962, 8.657], [2.661, 8.499, 4.054], [6.047, 0.008, 5.181], [7.727, 6.663, 3.998], [2.549, 3.251, 1.72], [4.326, 5.808, 8.633], [2.516, 0.63, 0.081], [11.029, 3.005, 6.455]], "Ba": [[11.33, 8.136, 10.87], [2.019, 5.088, 6.632], [4.582, 5.806, 4.203], [8.302, 2.829, 4.392], [0.761, 8.582, 7.515], [6.678, 9.117, 2.458], [5.391, 0.614, 8.347], [10.679, 0.963, 0.888], [3.258, 0.188, 3.26], [11.317, 10.981, 4.589], [4.849, 6.23, 0.273], [7.863, 9.476, 10.306], [8.904, 5.385, 0.983], [6.002, 1.999, 1.187], [8.539, 8.695, 6.505], [0.924, 4.594, 10.618], [6.958, 4.914, 7.02]], "N": [[1.241, 4.514, 2.045], [9.414, 2.391, 6.918], [2.43, 1.507, 9.905], [0.402, 11.353, 8.794], [2.005, 10.339, 11.249], [8.767, 0.485, 8.916], [0.387, 2.669, 4.811], [3.049, 10.114, 8.152], [1.947, 6.834, 3.894]], "O": [[6.64, 7.247, 5.269], [3.386, 3.679, 0.219], [6.013, 3.776, 4.78], [1.912, 0.359, 5.712], [10.867, 7.446, 5.567], [5.68, 1.167, 3.897], [3.175, 4.487, 9.124], [2.156, 7.281, 0.787], [10.912, 2.519, 9.671], [11.036, 5.234, 4.321], [1.775, 1.602, 1.39], [2.303, 9.482, 2.619], [2.048, 9.379, 5.44], [6.686, 9.943, 4.862], [9.807, 10.922, 6.631], [10.143, 3.031, 2.41], [5.848, 5.359, 9.427], [8.553, 5.391, 4.896], [9.982, 9.199, 8.887], [5.29, 9.985, 9.874], [5.313, 2.627, 9.945], [8.858, 7.973, 3.583], [4.465, 8.993, 0.872], [10.084, 5.694, 10.222], [0.557, 6.431, 8.658], [6.744, 6.365, 2.576], [11.27, 7.297, 2.375], [1.052, 2.514, 7.379], [4.416, 5.765, 6.899], [3.434, 2.708, 5.556], [3.903, 2.971, 2.847], [6.671, 10.874, 0.609], [4.491, 11.16, 5.85], [9.108, 8.205, 0.728], [7.115, 0.79, 6.292], [10.354, 10.242, 2.345], [4.172, 0.373, 0.594], [5.61, 8.869, 7.327], [9.177, 6.408, 7.402], [7.999, 3.429, 9.258], [6.794, 4.225, 0.289], [3.968, 7.389, 9.318], [10.89, 4.708, 6.998], [4.391, 8.459, 4.343]]}}, "structure_relaxed_by_dft": {"cubic_cell_side_angstrom": 11.49, "positions_angstrom": {"Al": [[0.0, 3.767, 3.325], [0.109, 6.863, 4.084], [5.051, 10.44, 0.062], [6.578, 3.885, 10.095], [0.787, 1.62, 8.918], [9.994, 5.786, 5.804], [2.037, 10.877, 9.432], [8.667, 0.73, 7.03], [2.932, 10.596, 6.388], [1.46, 6.352, 2.127], [9.868, 8.526, 2.252], [10.2, 10.877, 8.476], [9.275, 2.315, 8.852], [3.601, 3.018, 10.076], [2.677, 9.017, 0.912], [4.749, 2.665, 4.398], [10.389, 5.798, 8.483], [1.848, 2.09, 5.797], [5.6, 8.649, 5.58], [4.432, 8.951, 8.65], [2.645, 8.484, 4.028], [6.041, 11.484, 5.164], [7.691, 6.618, 3.984], [2.541, 3.236, 1.723], [4.319, 5.81, 8.64], [2.515, 0.62, 0.091], [11.018, 3.006, 6.452]], "Ba": [[11.31, 8.12, 10.838], [1.988, 5.148, 6.614], [4.557, 5.781, 4.179], [8.305, 2.787, 4.364], [0.73, 8.603, 7.47], [6.655, 9.077, 2.45], [5.406, 0.612, 8.331], [10.679, 0.97, 0.835], [3.225, 0.177, 3.281], [11.312, 11.042, 4.563], [4.855, 6.19, 0.313], [7.83, 9.47, 10.278], [8.917, 5.376, 1.014], [5.961, 2.022, 1.224], [8.539, 8.679, 6.468], [0.924, 4.595, 10.608], [6.941, 4.918, 7.003]], "N": [[1.236, 4.504, 2.036], [9.411, 2.376, 6.906], [2.434, 1.491, 9.895], [0.403, 11.332, 8.788], [2.005, 10.321, 11.22], [8.745, 0.479, 8.899], [0.4, 2.673, 4.81], [3.042, 10.077, 8.133], [1.934, 6.815, 3.88]], "O": [[6.615, 7.214, 5.257], [3.4, 3.651, 0.234], [6.02, 3.767, 4.752], [1.925, 0.388, 5.751], [10.847, 7.42, 5.552], [5.659, 1.155, 3.888], [3.178, 4.479, 9.121], [2.155, 7.256, 0.766], [10.895, 2.504, 9.675], [10.999, 5.219, 4.295], [1.759, 1.593, 1.397], [2.302, 9.455, 2.586], [2.036, 9.404, 5.39], [6.682, 9.909, 4.845], [9.815, 10.901, 6.623], [10.122, 3.016, 2.396], [5.838, 5.339, 9.42], [8.525, 5.353, 4.879], [9.957, 9.176, 8.867], [5.271, 10.0, 9.864], [5.316, 2.612, 9.936], [8.828, 7.918, 3.559], [4.469, 8.962, 0.858], [10.084, 5.68, 10.209], [0.552, 6.449, 8.629], [6.695, 6.341, 2.562], [11.242, 7.277, 2.342], [1.056, 2.538, 7.388], [4.386, 5.81, 6.899], [3.447, 2.748, 5.577], [3.877, 2.954, 2.864], [6.664, 10.874, 0.623], [4.49, 11.137, 5.838], [9.067, 8.191, 0.717], [7.115, 0.787, 6.261], [10.315, 10.225, 2.349], [4.155, 0.365, 0.642], [5.627, 8.866, 7.325], [9.146, 6.391, 7.38], [7.994, 3.428, 9.227], [6.804, 4.215, 0.295], [4.003, 7.388, 9.346], [10.87, 4.706, 6.987], [4.374, 8.446, 4.34]]}}, "run_times": ["melt and quench on the learned potential PET-MAD-S 1.6 (with VASP's single points, to correct its pressure), 6 runs (97 to 99 atoms): 3,490 to 7,146 s each on 4 vCPUs (AMD EPYC, Intel Xeon).", "r²SCAN+rVV10 relaxation in VASP, 6 runs (97 to 99 atoms): 329 to 2,813 s each on 16 vCPUs (AMD EPYC, Intel Xeon).", "r²SCAN response to a field in VASP, 4 runs (97 to 99 atoms): 958 to 1,613 s each on 16 vCPUs (AMD EPYC, Intel Xeon).", "r²SCAN+rVV10 force constants in VASP, 4 runs (97 to 99 atoms): 617 to 825 s each on 16 vCPUs (AMD EPYC).", "r²SCAN+rVV10 elastic constants in VASP, 6 runs (97 to 99 atoms): 789 to 2,409 s each on 16 vCPUs (AMD EPYC, Intel Xeon).", "HSE06 levels in VASP, 4 runs (97 to 99 atoms): 201 to 242 s each on 16 vCPUs (AMD EPYC).", "r²SCAN optical spectrum in VASP, 4 runs (97 to 99 atoms): 497 to 1,144 s each on 16 vCPUs (AMD EPYC, Intel Xeon)."]}